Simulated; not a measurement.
{"formula": "Ca4Ta2O9", "space_group": "P2_1/c", "property": "point defect", "of": {"defect": "Ti on Ta's site", "site": ["Ta", "4e", 0.3322, 0.5105, 0.1641]}, "method": {"name": "HSE06 supercell at one k-point, with the atoms held where r²SCAN left them after a search in PBEsol, and corrected for its size", "program": "VASP 6.6.1, with our DFT code for the band gap and the permittivities, and pydefect 0.10.1 for the correction"}, "notes": ["Where Ti has a partly filled d or f shell, its levels are less sure, since its structures and spins come from semilocal functionals, and a hybrid too can misplace such a shell.", "This Ti has no valence electron left to give once the defect's charge is −1, so at +1 the further holes are on the host's atoms. Only the nearest neighbours are listed, so longer bonds may be left out.", "The remaining notes are on the crystal's structure and ground state.", "In a wide-gap oxide of Ti, V, Nb, Ta, Mo or W, the gap in r²SCAN is typically 0 to 15% below the measured edge of absorption, by our tests."], "caution": "Some of these results are doubtful; see the notes after them.", "structure": {"cell": {"a": 9.807, "b": 5.519, "c": 17.046, "beta": 124.04}, "sites": [["Ca", "2a", 0, 0, 0], ["Ca", "2d", 0.5, 0, 0.5], ["Ca", "4e", 0.0463, 0.0196, 0.395], ["Ca", "4e", 0.2855, 0.5033, 0.7709], ["Ca", "4e", 0.3773, 0.0183, 0.0715], ["Ta", "4e", 0.174, 0.5079, 0.3358], ["Ta", "4e", 0.3322, 0.5105, 0.1641], ["O", "4e", 0.0458, 0.699, 0.7498], ["O", "4e", 0.1226, 0.6154, 0.4238], ["O", "4e", 0.172, 0.1702, 0.5533], ["O", "4e", 0.1979, 0.7039, 0.6293], ["O", "4e", 0.2236, 0.0923, 0.735], ["O", "4e", 0.2638, 0.2103, 0.4038], ["O", "4e", 0.378, 0.6783, 0.3987], ["O", "4e", 0.4434, 0.6183, 0.1069], ["O", "4e", 0.48, 0.2089, 0.2176]], "relaxed_in": "r²SCAN", "starting_structure": "a calculated one from the Materials Project"}, "values": {"host_band_gap_eV": 5.58, "stable_charges": [2, 1, -1, -2], "transition_levels": [{"charges": "+2/+1", "above_valence_band_eV": 0.86, "below_conduction_band_eV": 4.72}, {"charges": "+1/-1", "above_valence_band_eV": 1.43, "below_conduction_band_eV": 4.15}, {"charges": "-1/-2", "above_valence_band_eV": 5.2, "below_conduction_band_eV": 0.38}]}, "ground_state": {"method": "r²SCAN", "program": "our DFT code", "energy_above_hull_meV_per_atom": 0, "magnetic_order": "none"}, "notes_on_the_results": {"notes": ["Charges from +3 to −2 were calculated, in a supercell of 120 atoms whose images lie 11.0 Å apart. There, at one mean-value k-point, away from Γ, VASP relaxed 19 defect structures with PBEsol, and then, with r²SCAN, the best at each charge that the defect held. A relaxation stops, often at its first step in the second functional, once it is predicted to gain under 4 meV more in the first or 8 meV in the second, and that gain is counted. One that runs out of steps may have up to 50 meV left. The size correction (after Kumagai and Oba) uses a static permittivity of 19 to 36 by axis. Of two sites it is on the one that is lowest at a charge of −1, by 0.03 eV in PBEsol. Its other charges were started only there, and on another site its levels may differ.", "VASP then ran HSE06 on five of the defect's structures and on the perfect cell, with the atoms held. Those are the states that were stable in r²SCAN or might become so, with any other spin that lay lowest in PBEsol but that neither of the two could hold, and the hybrid hasn't tested any other charge. The valence-band top is the perfect cell's highest level, moved by r²SCAN's step from its k-point to the true top, and the gap of 5.6 eV is HSE06's by our DFT code. These values leave out spin–orbit coupling, which narrows the ground state's gap by 0.05 eV.", "As the Fermi level rises through the gap, the defect's charge goes from +2 to +1, then −1, then −2. (+2/+1) lies 0.86 eV above the valence-band top and 4.72 eV below the conduction-band bottom. (+1/−1) lies 1.43 eV above the valence-band top and 4.15 eV below the conduction-band bottom. It takes more than one electron at once (negative U), and there the charge 0 lies 0.32 eV higher. (−1/−2) lies 5.20 eV above the valence-band top and 0.38 eV below the conduction-band bottom.", "Counting from the valence-band top, the study from r²SCAN's energies, in the same gap, has (+2/+1) at 0.92 eV; (+1/−1) at 1.29 eV; (−1/−2) at 5.32 eV.", "At a charge of −1, it has 6 O at 1.85 to 2.22 Å, where Ta had 6 O at 1.92 to 2.12 Å. At a charge of −2, with one unpaired electron and 90% of the atoms' spin on one Ti, it has 6 O at 1.95 to 2.20 Å, where Ta had 6 O at 1.92 to 2.12 Å. At a charge of +1, it has 6 O at 1.84 to 2.10 Å, where Ta had 6 O at 1.92 to 2.12 Å, and lies 0.3 Å off the site, and 2 O atoms have moved 0.7 Å off their sites, and two O have formed a bond of 1.50 Å. At a charge of +2, with one unpaired electron and 89% of the atoms' spin on two O, it has 6 O at 1.79 to 2.23 Å, where Ta had 6 O at 1.92 to 2.12 Å, and lies 0.4 Å off the site, and one O atom has moved 0.9 Å off its site, and two O have formed a bond of 1.50 Å.", "In the study in r²SCAN, the last hole at a charge of +2 is bound hardly more deeply, if at all, than one that traps itself in the perfect crystal, which gains 1.06 eV with its self-interaction avoided. So it may belong or pass to the host, and that charge may not be stable. In the study in r²SCAN, the last electron at a charge of −2 is bound hardly more deeply, if at all, than one that traps itself in the perfect crystal, which gains 0.35 eV with its self-interaction avoided. So it may belong or pass to the host, and that charge may not be stable. In such a compound of Ta, HSE06's gap may be too wide as well as too narrow, and the levels' depths err with it."], "on_the_method": {"known_error": "Only two deep acceptors' levels were checked, which were 0.06 and 0.13 eV deeper than measured."}}, "run_times": {"this_property": ["Our DFT code, r²SCAN single point (60 atoms, 16 k-points): 13 s on 16 vCPUs (AMD EPYC).", "Our DFT code, HSE06 single point with band energies (60 atoms, 8 k-points, bands at 3 k-points): 5.3 min on 32 vCPUs (AMD EPYC).", "Our DFT code, r²SCAN single point with band energies (60 atoms, 30 k-points, bands at 4 k-points): 22 s on 16 vCPUs (AMD EPYC).", "Our DFT code, r²SCAN DFPT Γ-point phonons, permittivity and Born charges with their ground state (60 atoms, 16 k-points, further k-points of its own for the field's response): 6.3 min on 16 vCPUs (AMD EPYC).", "pydefect, finite-size charge corrections, 25 runs: 2 to 3 s each on 4 vCPUs (AMD EPYC), summing to 58 s.", "Its runs, timed or not, include those on the perfect crystal, and the semilocal search for the defect's structures."]}}